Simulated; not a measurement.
{"formula": "CaFeTi2O6", "space_group": "P4_2/nmc", "property": "surface energy and band edges", "of": {"face": "(1 0 0)", "terminations": ["Ca2Fe2O4, with 3 O at 1.45 Å beneath it as cut", "3 O, with O at 0.11 Å beneath it as cut"]}, "method": {"name": "r²SCAN+U (U = 2.5 eV on Fe and 1.4 eV on Ti) on a slab, with HSE06 for the band edges that are marked so", "program": "dft", "known_error": "Magnets with a gap are untested, and on ten faces of other crystals ionisation energies were on average 0.8 eV too low in r²SCAN and 0.4 eV off in HSE06, and up to 1.7 and 1.1 too low. No slab in those tests had a U."}, "notes": ["Those differ slightly, which adds to the error of any difference between the runs, and can by itself fail a check.", "The slab was started in the crystal's magnetic order, and no other was tried at the face.", "The moments are sizes, for each element's outermost atoms, however deep those lie. Each is within a sphere whose radius is about 0.4 of its atom's shortest bond, so a change in that bond at the face changes the value by that alone.", "The cut breaks 12.3 Ca–O (2.33 to 2.73 Å), 7.0 Ti–O (1.94 to 1.98 Å) and 5.3 Fe–O (2.05 to 2.06 Å) bonds per nm², besides 1.8 Fe–O (2.81 Å) contacts, for the two new faces together.", "The slab's two sides differ, so its energy and stress are their means, and any pair of numbers is in the order of the terminations.", "The slab is bare and stoichiometric. A learned potential (PET-OMat) chose its cut and starting positions, from which r²SCAN+U relaxed it, with its middle held. A reconstruction may have been missed.", "The remaining notes are on the crystal's structure and ground state.", "In our tests on oxides, the gap in r²SCAN with a U missed measured ones by 0.5 eV on average, and was about as often too wide as too narrow.", "r²SCAN+U can choose the wrong magnetic order, or give one to a crystal that really has none."], "caution": "Some of these results are doubtful; see the notes after them.", "structure": {"origin_choice": 2, "cell": {"a": 7.495, "c": 7.582}, "sites": [["Ca", "4d", 0.25, 0.25, 0.2227], ["Fe", "2a", 0.75, 0.25, 0.75], ["Fe", "2b", 0.75, 0.25, 0.25], ["Ti", "8e", 0, 0, 0], ["O", "8f", 0.0569, 0.9431, 0.25], ["O", "8g", 0.25, 0.0561, 0.9636], ["O", "8g", 0.25, 0.5418, 0.5726]], "relaxed_in": "r²SCAN+U (U = 2.5 eV on Fe and 1.4 eV on Ti)", "starting_structure": "a calculated one from the Materials Project", "slab": {"atoms": 120, "thickness_A": 22.5, "surface_cell": {"a": 7.49, "b": 7.58, "gamma": 90.0}}}, "values": {"mean_surface_energy_J_per_m2": 1.26, "ionisation_energy_eV": [3.55, 5.44], "electron_affinity_eV": [2.32, 4.21], "ionisation_energy_hse06_eV": [3.71, 5.7], "electron_affinity_hse06_eV": [1.99, 3.99], "mean_tensile_surface_stress_averaged_over_directions_N_per_m": 0.8, "outer_atoms_move_out_from_slab_middle_A": [{"Ca": -0.12, "Fe": {"least": -0.38, "greatest": -0.07}, "O": -0.03}, {"O": {"least": -0.07, "greatest": 0.09}}], "moment_within_spheres_of_topmost_atoms_μB": [{"Fe": 3.37}, {"Fe": 3.41}], "their_moment_within_spheres_in_the_crystal_μB": [{"Fe": 3.42}, {"Fe": 3.42}]}, "ground_state": {"method": "r²SCAN+U", "program": "dft", "energy_above_hull_meV_per_atom": 11, "magnetic_order": "ferromagnetic", "kind_of_order_is_decided_in_this_method": false}, "notes_on_the_results": {"notes": ["Relaxing forms new Fe–O bonds of 2.06 Å in place of severed ones.", "It moves Fe atoms by up to 1.0 Å, so the values are of a face that has rearranged, and may no longer end as it was cut.", "In HSE06 the crystal and the slab may have their open shells in different states, so its band edges are less sure.", "The surface stress isn't converged with thickness: a thinner slab gives 1.1 N/m.", "In the slab's middle, the orbitals that have a U started from the crystal's own filling. Near its faces they went on from a thinner slab's, which had started from that too. The free atoms were slightly shaken. Some or all of the outer Fe ions ended in another filling than the crystal's. The outer ions' other fillings weren't searched, and one may lie lower.", "The remaining notes are on the crystal's structure and ground state.", "The magnetic order is undecided, since the lowest states are too close to rank with confidence.", "The gap depends on the order: in r²SCAN+U and on the same k-points, another state, with opposed spins and no net moment, has a gap that is 0.10 eV wider."]}, "run_times": {"this_property": ["The learned potential PET-OMat, first guess at the structure, which DFT may not use (40 atoms): 9 s on 4 vCPUs (AMD EPYC).", "The learned potential PET-OMat, screening and relaxations of candidate slabs, 5 runs: from 2.5 min (at most 96 atoms, 1 face) to 13 min (at most 200 atoms, 8 faces) on 16 vCPUs (AMD EPYC), summing to 26 min.", "r²SCAN+U single point, 10 runs (spin-polarised): from 12 s (40 atoms, 36 k-points) to 18 min (120 atoms, 9 k-points, cell with vacuum) on 16 vCPUs, summing to 46 min.", "r²SCAN+U single point, 2 runs (40 atoms, 30 k-points, spin-polarised): 74 to 81 s each on 4 vCPUs (Intel Xeon).", "r²SCAN+U relaxation in a fixed cell, 6 runs (spin-polarised): from 2.1 min (40 atoms, 36 k-points, 5 steps) to 18 min (120 atoms, 9 k-points, cell with vacuum, 9 steps) on 16 vCPUs, summing to 60 min.", "r²SCAN+U single point, 2 runs (120 atoms, spin-polarised, cell with vacuum): 16 min (6 k-points) and 30 min (9 k-points) on 16 vCPUs.", "r²SCAN+U single point (120 atoms, 64 k-points, spin-polarised, cell with vacuum): 1.7 h on 32 vCPUs (Intel Xeon).", "r²SCAN+U single point with band energies (120 atoms, 9 k-points, bands at 20 k-points, spin-polarised, cell with vacuum): 5.5 min on 16 vCPUs (AMD EPYC).", "r²SCAN+U single point with band energies (40 atoms, 3×3×3 k-mesh, bands at 1 k-point, spin-polarised): 48 s on 4 vCPUs (Intel Xeon).", "HSE06 single point with band energies (40 atoms, 3×3×3 k-mesh, bands at 2 k-points, spin-polarised): 6.3 min on 32 vCPUs (Intel Xeon).", "PBEsol+U single point (40 atoms, 8 k-points, spin-polarised): 26 s on 4 vCPUs (AMD EPYC).", "PBEsol+U search for the lowest filling of the orbitals (40 atoms, 8 k-points, spin-polarised, light settings): 14 min on 4 vCPUs (AMD EPYC).", "PBEsol+U single point (40 atoms, 8 k-points, spin-polarised): 26 s on 4 vCPUs (AMD EPYC).", "HSE06 single point with band energies (40 atoms, 3×3×3 k-mesh, bands at 2 k-points, spin-polarised): 1.7 min on 32 vCPUs (Intel Xeon).", "HSE06 single point (80 atoms, 4 k-points, spin-polarised, cell with vacuum): 2.0 h on 32 vCPUs (AMD EPYC).", "r²SCAN+U relaxation in a fixed cell, with its SCF unconverged (80 atoms, 6 k-points, spin-polarised, cell with vacuum): 14 min on 16 vCPUs (AMD EPYC).", "r²SCAN+U relaxation in a fixed cell (80 atoms, 6 k-points, spin-polarised, cell with vacuum, 12 steps): 2.5 h on 32 vCPUs (Intel Xeon).", "Together these used 257 vCPU-hours.", "These runs were for 4 cuts of its faces together."]}}